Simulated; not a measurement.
{"formula": "WMo2Te6", "space_group": "P3m1", "property": "second-order optical susceptibility", "method": {"name": "r²SCAN perturbation theory to third order, for the electrons at low frequency with the ions held, on the structure from r²SCAN+rVV10", "program": "The DFT code, with our own scripts for the figures over directions", "known_error": "In our tests on CdTe, ZnGeP₂, GaAs and ZnO, whose gaps in r²SCAN are under 1.5 eV, the largest entries were 1.2, 1.2, 1.35 and 3.2 times those measured with infrared light (ZnO's by Zu et al., arXiv:2304.14532), and a smaller entry was far rougher."}, "notes": ["The response has local fields but no excitons, and keeps r²SCAN's own gap, which is about 1.1 eV on its k-mesh, though a mesh can miss the band edges.", "d is half of χ⁽²⁾, in Voigt's notation with x along a and z along c. Symmetry, and Kleinman's at low frequency, gives the entries that aren't listed, and all change sign in the inverted crystal.", "A powder's d is Kurtz and Perry's root mean square over orientations, which ignores phase matching. The largest d is a size, without its sign.", "Miller's ratio is the powder's d over the cube of the mean linear susceptibility.", "The values leave out spin–orbit coupling.", "The remaining notes are on the crystal's structure and ground state.", "Without spin–orbit coupling, a narrow gap in r²SCAN+rVV10 of a compound of Sb, Te, Hg or Tl can be too wide as well as too narrow.", "With spin–orbit coupling a gap in r²SCAN+rVV10 is usually too narrow, so it needn't be nearer the real one than the gap without."], "caution": "Some of these results are doubtful; see the notes after them.", "values": {"powder_d_pm_per_V": 5.04, "largest_d_with_pump_and_harmonic_polarised_alike_pm_per_V": 7.14, "light_polarised_for_that_d": "at θ = 82° from z and φ = 30° from x", "d_pm_per_V": {"d22": -6.9, "d33": -3.75, "d31": 1.1}, "refractive_indices_for_light_polarised": {"across c": 4.214, "along c": 2.63}, "miller_ratio_pm_per_V": 0.002}, "structure": {"cell": {"a": 3.54, "c": 22.029}, "sites": [["W", "1a", 0, 0, 0], ["Mo", "1a", 0, 0, 0.3557], ["Mo", "1b", "1/3", "2/3", 0.6777], ["Te", "1a", 0, 0, 0.5962], ["Te", "1a", 0, 0, 0.7592], ["Te", "1b", "1/3", "2/3", 0.0816], ["Te", "1b", "1/3", "2/3", 0.2743], ["Te", "1b", "1/3", "2/3", 0.4372], ["Te", "1b", "1/3", "2/3", 0.9183]], "relaxed_in": "r²SCAN+rVV10", "starting_structure": "a calculated one from the Alexandria database"}, "ground_state": {"method": "r²SCAN+rVV10", "program": "dft", "energy_above_hull_meV_per_atom": 22, "magnetic_order": "none"}, "notes_on_the_results": {"notes": ["The k-points, the basis and the real-space grids leave an error of up to about 31% of the largest entry of χ⁽²⁾. That is the program's own bound, whose part from the k-points was 2 to 25 times the true error in our tests.", "The remaining notes are on the crystal's structure and ground state.", "In a separate calculation of its elastic constants at 0 K, a strain lowered the structure's energy, so it came out mechanically unstable. These values are for it undistorted."]}, "run_times": {"this_property": ["r²SCAN DFPT Raman tensors and χ⁽²⁾ with their ground state, 2 runs (9 atoms): 13 min (162 k-points, 200-point k-mesh for the field's response in a reduced basis) and 40 min (49 k-points, 288-point k-mesh for the field's response in a reduced basis) on 16 vCPUs."]}}